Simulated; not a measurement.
{"formula": "BaFeN3", "space_group": "Pmc2_1", "property": "magnetic ground state among collinear orders", "method": {"name": "r²SCAN", "program": "dft", "known_error": "On insulators without a U in our tests, it told rightly whether a magnet has a net moment or is an antiferromagnet in 124 of 135, missed measured ordered moments by 0.4 μB on average, and gave an order to 9 of 22 that really have none. Its competing phases and elements may have used any of our builds. Put on one zero, their energies agreed within 0.13 meV per atom in nine of ten, but about one magnetic run in fifty ended in another state."}, "notes": ["The moments are spins alone, and a site's is that within a sphere whose radius is about 0.4 of its atom's shortest bond.", "A label such as N1 counts that element's sites, in the structure's order."], "caution": "Some of these results are doubtful; see the notes after them.", "values": {"magnetic_order": "antiferromagnetic", "kind_of_order_is_decided_in_this_method": true, "net_moment_μB_per_formula_unit": 0.0, "site_moments_μB": {"Fe": [1.39, -1.39], "N1": [0.06, -0.06], "N2": [0.05, -0.05], "N3": [0.1, -0.1]}, "list_of_orders": [{"order": "the ground state's order (spins opposed in all of the Fe–Fe pairs at 3.43 Å, all at 3.97 Å and all at 6.35 Å)", "energy_meV_per_magnetic_atom": -203}, {"order": "spins opposed in all of the Fe–Fe pairs at 3.43 Å, all at 3.97 Å and none at 6.35 Å", "energy_meV_per_magnetic_atom": -201}, {"order": "spins opposed in all of the Fe–Fe pairs at 3.43 Å, none at 3.97 Å and none at 6.35 Å", "energy_meV_per_magnetic_atom": -181}, {"order": "spins opposed in all of the Fe–Fe pairs at 3.43 Å, none at 3.97 Å and all at 6.35 Å", "energy_meV_per_magnetic_atom": -178}, {"order": "no moments", "energy_meV_per_magnetic_atom": 0}]}, "structure": {"cell": {"a": 4.003, "b": 7.531, "c": 5.818}, "sites": [["Ba", "2a", 0, 0.2154, 0], ["Fe", "2b", 0.5, 0.1276, 0.4872], ["N", "2b", 0.5, 0.0054, 0.7363], ["N", "2b", 0.5, 0.3523, 0.4243], ["N", "2b", 0.5, 0.4927, 0.914]], "relaxed_in": "r²SCAN", "starting_structure": "a calculated one from the Alexandria database"}, "ground_state": {"method": "r²SCAN", "program": "dft", "energy_above_hull_meV_per_atom": 109}, "notes_on_the_results": {"notes": ["By their coarse meshes of k-points, the list's energies can be several meV off.", "The crystal lies 109 meV per atom above another structure of this formula, one from Alexandria in space group Cmcm.", "Spins are opposed in all of the Fe–Fe pairs at 3.49 Å and in all at 4.00 Å. The spins form alternating (102) layers, 2.4 Å apart. The pairs that N bridges at over 140° are Fe–N–Fe at 3.49 Å (178°), all opposed.", "This is the lowest state found from 18 collinear starts. The list's distances and energies, per Fe, are from rougher runs with fewer k-points, on the structure relaxed from parallel spins. With the two compared states relaxed and with the full k-points, this state lies 231 meV per Fe below the state without moments. The list leaves out further states, from −92 up. In the list, the state at 0 is a metal.", "Without a U, the gap in r²SCAN of a compound with moments on an open d shell can be several times too narrow."]}}